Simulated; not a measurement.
{"formula": "Ti2Rh5Ga", "space_group": "Pbam", "property": "optical response and colour of a metal", "method": {"name": "r²SCAN", "program": "dft", "known_error": "In our tests on 21 metals, its reflectance near 633 nm missed the measured one by 4 percentage points in the median, but by 19 to 28 in copper, TiN and AuAl₂, and in an earlier test by 38 in VN."}, "notes": ["The spectrum is that of independent particles, without local fields or spin–orbit coupling. The free electrons' damping isn't calculated, but taken as 0.1 eV. The transitions between bands are smeared by 0.1 eV, and their lifetimes, which would smooth peaks and dips, are left out.", "A reflectance is a flat surface's at normal incidence, and the colour is that of its mirror reflection in daylight. They and ε are means over polarisations. The film is free-standing and has that mean ε, and the sunlight is AM1.5G. The sphere is far smaller than the wavelength, and a value for a range is a mean over photon energy.", "The lowest plasmon is taken as the first energy at which ε₁ rises through zero with an ε₂ under 2, or under 5 if that zero is sharp. The strongest peak of energy loss can lie far higher. Over 8 eV ε₁ often grazes zero, so the plasmon can be many eV wide, and another zero could have counted. Its energy hasn't been tested against measurement."], "values": {"unscreened_plasma_energy_of_free_electrons_eV": 2.9, "least_unscreened_plasma_energy_over_polarisations_eV": 2.34, "polarisation_of_plasmon_and_onset": "along a", "lowest_plasmon_eV": 22.2, "interband_onset_eV": null, "reflectance_percent": {"450 nm": 63, "550 nm": 60, "633 nm": 59, "650 nm": 58}, "permittivity_at_633_nm": {"ε1": 19, "ε2": 36}, "interband_ε2": {"0.5 eV": 65, "0.75 eV": 42, "1 eV": 33, "1.25 eV": 27, "1.5 eV": 28, "2 eV": 37, "3 eV": 35, "5 eV": 8.7}, "colour_CIELAB": {"L*": 82, "a*": 0, "b*": -3, "C*": 3}, "sunlight_absorbed_by_an_opaque_piece_percent": 41, "daylight_through_a_10_nm_film_percent": 10, "width_of_hyperbolic_range_eV": 0.0, "absorption_of_a_small_sphere_in_water_um2_per_um3": {"400 to 700 nm": 6.3, "700 to 1350 nm": 3.2}, "mean_interband_ε2_from_800_to_2500_nm": 36}, "structure": {"cell": {"a": 5.352, "b": 10.573, "c": 3.946}, "sites": [["Ti", "4g", 0.1857, 0.1384, 0], ["Rh", "2b", 0, 0, 0.5], ["Rh", "4g", 0.197, 0.3876, 0], ["Rh", "4h", 0.0636, 0.7468, 0.5], ["Ga", "2d", 0, 0.5, 0.5]], "relaxed_in": "r²SCAN", "starting_structure": "a calculated one from the Alexandria database"}, "ground_state": {"method": "r²SCAN", "program": "dft", "energy_above_hull_meV_per_atom": 0, "magnetic_order": "none"}, "notes_on_the_results": {"notes": ["The free electrons' plasma energy is 2.90 eV (3.3 along a, 2.3 along b and 3.0 along c). The plasmon is given for light polarised along a, where the crystal conducts best. That polarisation's ε₁ first rises through zero at 0.78 eV, but with an ε₂ of 34 that is too damped to count as a plasmon. The lowest zero that is sharp, or has little loss, is the plasmon at 22.20 eV.", "Up to 8 eV, the mean ε₂ of the transitions between bands has a local peak of 39 at 2.6 eV. For light polarised along a, the ε₂ of the transitions between bands is already over 1 at 0.3 eV, the lowest energy that is looked at, so no onset is given. A clear window, in which it stays under 1 just above the plasmon, is looked for only where the plasmon lies under 5 eV.", "The absorption of a small sphere of it in water has no strong, clear peak between 0.5 and 5 eV, but rises to 56 μm² per μm³ by 5 eV. The sphere's plasmon needs ε₁ near −3.5 and a small ε₂.", "From 0.31 eV to 0.77 eV, ε₁ is negative for one polarisation and positive for another, and that is the widest of several such stretches. But to count as hyperbolic it has to be larger in size than ε₂ in both, and no such range is 0.05 eV wide. Within that stretch it comes nearest at 0.61 eV, where ε is −19 + 50i along a, 19 + 51i along b and 3.0 + 67i along c."]}, "run_times": {"this_property": ["r²SCAN single point with independent-particle optics (16 atoms, 252 k-points, 126-point k-mesh for the optics, 264 bands, k·p interpolation between the k-points): 4.2 min on 4 vCPUs (Intel Xeon)."]}}